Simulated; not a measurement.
{"series": "Ions by the loss of OEt from As(OEt)ₙ, in the gas", "what_changes": "the number of OEt ligands, n", "about": "These values are gathered from the members' own records, and the series may have further members that aren't given here. A pair of members is compared in the methods that have both. The methods disagree on it if two put it in opposite orders, each by more than any stated margin, and it's otherwise too close to tell if one is within that margin. Signs are counted likewise. A percentage is null where the mean size is within the margin. Agreement between methods doesn't show that they're right.", "quantities": [{"quantity": "the threshold at 0 K of dissociative attachment, with the electron on what is lost, in eV", "methods_and_checks": ["A threshold is the least energy that an electron has to bring for the parts at rest, with no barrier or resonance calculated, and a negative one means that the step gives out energy. Single points in PySCF, in a triple-zeta basis with diffuse functions (quadruple zeta for CCSD(T)), on ωB97X-D3(BJ) structures, with a shared spin–orbit shift and, unless the value is vertical, zero-point energy. A member may never have been made. Each ion has the lowest form that any start reached. Other isomers weren't searched for, and may lie lower. Thresholds of attachment aren't checked against measurements."], "members": [{"member": "e⁻ + As(OEt) → As + OEt⁻", "ωB97M-V": 1.13, "PBE0-D3(BJ)": 1.16, "r²SCAN-D4": 1.15, "B2GP-PLYP-D3(BJ)": 1.14, "CCSD(T)": 1.0}, {"member": "e⁻ + As(OEt)2 → As(OEt) + OEt⁻", "ωB97M-V": 1.43, "PBE0-D3(BJ)": 1.39, "r²SCAN-D4": 1.35, "B2GP-PLYP-D3(BJ)": 1.41, "CCSD(T)": 1.41}, {"member": "e⁻ + As(OEt)3 → As(OEt)2 + OEt⁻", "ωB97M-V": 1.71, "PBE0-D3(BJ)": 1.64, "r²SCAN-D4": 1.59, "B2GP-PLYP-D3(BJ)": 1.72, "CCSD(T)": 1.78}], "agreement": {"margin": 0.05, "all methods": {"on_each_member's_sign": {"agree": 3, "disagree": 0}, "on_each_pair's_order": {"agree": 3, "disagree": 0}}, "PBE0-D3(BJ) against ωB97M-V": {"on_each_member's_sign": {"agree": 3, "disagree": 0}, "on_each_pair's_order": {"agree": 3, "disagree": 0}, "mean_difference": -0.0267, "mean_absolute_difference_as_percent_of_the_mean_size": 3.3, "mean_absolute_difference_in_changes_between_members_as_percent_of_their_mean_size": 17.2}, "r²SCAN-D4 against ωB97M-V": {"on_each_member's_sign": {"agree": 3, "disagree": 0}, "on_each_pair's_order": {"agree": 3, "disagree": 0}, "mean_difference": -0.06, "mean_absolute_difference_as_percent_of_the_mean_size": 5.2, "mean_absolute_difference_in_changes_between_members_as_percent_of_their_mean_size": 24.1}, "B2GP-PLYP-D3(BJ) against ωB97M-V": {"on_each_member's_sign": {"agree": 3, "disagree": 0}, "on_each_pair's_order": {"agree": 3, "disagree": 0}, "mean_difference": 0.0, "mean_absolute_difference_as_percent_of_the_mean_size": 0.9, "mean_absolute_difference_in_changes_between_members_as_percent_of_their_mean_size": 5.2}, "CCSD(T) against ωB97M-V": {"on_each_member's_sign": {"agree": 3, "disagree": 0}, "on_each_pair's_order": {"agree": 3, "disagree": 0}, "mean_difference": -0.0267, "mean_absolute_difference_as_percent_of_the_mean_size": 5.2, "mean_absolute_difference_in_changes_between_members_as_percent_of_their_mean_size": 34.5}}}, {"quantity": "the threshold at 0 K of dissociative ionisation, in eV", "methods_and_checks": ["A threshold is the least energy that an electron has to bring for the parts at rest, with no barrier or resonance calculated, and a negative one means that the step gives out energy. Single points in PySCF, in a triple-zeta basis with diffuse functions (quadruple zeta for CCSD(T)), on ωB97X-D3(BJ) structures, with a shared spin–orbit shift and, unless the value is vertical, zero-point energy. A member may never have been made. Each ion has the lowest form that any start reached. Other isomers weren't searched for, and may lie lower. The check that follows covers only the members that are marked as within it. On 16 measured thresholds of dissociative ionisation (of halomethanes, three hydrides and three carbonyls), ωB97M-V is off by a mean of 0.25 eV (2.1%), which passes the limit of 3% that was set beforehand, as do its trends."], "members": [{"member": "e⁻ + As(OEt) → As⁺ + OEt + 2 e⁻", "note": "One determinant may give only part of the spin–orbit lowering of the free As⁺, so thresholds that produce it may be too high. OEt keeps 1 imaginary mode, of up to 64i cm⁻¹, which pushing the atoms that way didn't remove.", "ωB97M-V": 12.29, "PBE0-D3(BJ)": 12.44, "r²SCAN-D4": 12.61, "B2GP-PLYP-D3(BJ)": 12.42, "CCSD(T)": 12.45}, {"member": "e⁻ + As(OEt)2 → As(OEt)⁺ + OEt + 2 e⁻", "note": "OEt keeps 1 imaginary mode, of up to 64i cm⁻¹, which pushing the atoms that way didn't remove.", "ωB97M-V": 10.76, "PBE0-D3(BJ)": 10.73, "r²SCAN-D4": 10.72, "B2GP-PLYP-D3(BJ)": 10.79, "CCSD(T)": 10.91}, {"member": "e⁻ + As(OEt)3 → As(OEt)2⁺ + OEt + 2 e⁻", "note": "OEt keeps 1 imaginary mode, of up to 64i cm⁻¹, which pushing the atoms that way didn't remove.", "ωB97M-V": 9.99, "PBE0-D3(BJ)": 9.88, "r²SCAN-D4": 9.8, "B2GP-PLYP-D3(BJ)": 9.99, "CCSD(T)": 10.16}], "agreement": {"margin": 0.05, "all methods": {"on_each_member's_sign": {"agree": 3, "disagree": 0}, "on_each_pair's_order": {"agree": 3, "disagree": 0}}, "PBE0-D3(BJ) against ωB97M-V": {"on_each_member's_sign": {"agree": 3, "disagree": 0}, "on_each_pair's_order": {"agree": 3, "disagree": 0}, "mean_difference": 0.00333, "mean_absolute_difference_as_percent_of_the_mean_size": 0.9, "mean_absolute_difference_in_changes_between_members_as_percent_of_their_mean_size": 11.3}, "r²SCAN-D4 against ωB97M-V": {"on_each_member's_sign": {"agree": 3, "disagree": 0}, "on_each_pair's_order": {"agree": 3, "disagree": 0}, "mean_difference": 0.03, "mean_absolute_difference_as_percent_of_the_mean_size": 1.7, "mean_absolute_difference_in_changes_between_members_as_percent_of_their_mean_size": 22.2}, "B2GP-PLYP-D3(BJ) against ωB97M-V": {"on_each_member's_sign": {"agree": 3, "disagree": 0}, "on_each_pair's_order": {"agree": 3, "disagree": 0}, "mean_difference": 0.0533, "mean_absolute_difference_as_percent_of_the_mean_size": 0.5, "mean_absolute_difference_in_changes_between_members_as_percent_of_their_mean_size": 5.7}, "CCSD(T) against ωB97M-V": {"on_each_member's_sign": {"agree": 3, "disagree": 0}, "on_each_pair's_order": {"agree": 3, "disagree": 0}, "mean_difference": 0.16, "mean_absolute_difference_as_percent_of_the_mean_size": 1.5, "mean_absolute_difference_in_changes_between_members_as_percent_of_their_mean_size": 0.9}}}, {"quantity": "the threshold at 0 K of dissociative attachment, with the electron on what remains, in eV", "methods_and_checks": ["A threshold is the least energy that an electron has to bring for the parts at rest, with no barrier or resonance calculated, and a negative one means that the step gives out energy. Single points in PySCF, in a triple-zeta basis with diffuse functions (quadruple zeta for CCSD(T)), on ωB97X-D3(BJ) structures, with a shared spin–orbit shift and, unless the value is vertical, zero-point energy. A member may never have been made. Each ion has the lowest form that any start reached. Other isomers weren't searched for, and may lie lower. Thresholds of attachment aren't checked against measurements."], "members": [{"member": "e⁻ + As(OEt) → As⁻ + OEt", "note": "OEt keeps 1 imaginary mode, of up to 64i cm⁻¹, which pushing the atoms that way didn't remove.", "ωB97M-V": 1.88, "PBE0-D3(BJ)": 1.83, "r²SCAN-D4": 1.79, "B2GP-PLYP-D3(BJ)": 2.03, "CCSD(T)": 1.94}, {"member": "e⁻ + As(OEt)2 → As(OEt)⁻ + OEt", "note": "OEt keeps 1 imaginary mode, of up to 64i cm⁻¹, which pushing the atoms that way didn't remove.", "ωB97M-V": 2.09, "PBE0-D3(BJ)": 2.01, "r²SCAN-D4": 1.99, "B2GP-PLYP-D3(BJ)": 2.23, "CCSD(T)": 2.19}, {"member": "e⁻ + As(OEt)3 → As(OEt)2⁻ + OEt", "note": "OEt keeps 1 imaginary mode, of up to 64i cm⁻¹, which pushing the atoms that way didn't remove.", "ωB97M-V": 2.27, "PBE0-D3(BJ)": 2.19, "r²SCAN-D4": 2.18, "B2GP-PLYP-D3(BJ)": 2.42, "CCSD(T)": 2.42}], "agreement": {"margin": 0.05, "all methods": {"on_each_member's_sign": {"agree": 3, "disagree": 0}, "on_each_pair's_order": {"agree": 3, "disagree": 0}}, "PBE0-D3(BJ) against ωB97M-V": {"on_each_member's_sign": {"agree": 3, "disagree": 0}, "on_each_pair's_order": {"agree": 3, "disagree": 0}, "mean_difference": -0.07, "mean_absolute_difference_as_percent_of_the_mean_size": 3.4, "mean_absolute_difference_in_changes_between_members_as_percent_of_their_mean_size": 7.7}, "r²SCAN-D4 against ωB97M-V": {"on_each_member's_sign": {"agree": 3, "disagree": 0}, "on_each_pair's_order": {"agree": 3, "disagree": 0}, "mean_difference": -0.0933, "mean_absolute_difference_as_percent_of_the_mean_size": 4.5, "mean_absolute_difference_in_changes_between_members_as_percent_of_their_mean_size": 2.6}, "B2GP-PLYP-D3(BJ) against ωB97M-V": {"on_each_member's_sign": {"agree": 3, "disagree": 0}, "on_each_pair's_order": {"agree": 3, "disagree": 0}, "mean_difference": 0.147, "mean_absolute_difference_as_percent_of_the_mean_size": 7.1, "mean_absolute_difference_in_changes_between_members_as_percent_of_their_mean_size": 2.6}, "CCSD(T) against ωB97M-V": {"on_each_member's_sign": {"agree": 3, "disagree": 0}, "on_each_pair's_order": {"agree": 3, "disagree": 0}, "mean_difference": 0.103, "mean_absolute_difference_as_percent_of_the_mean_size": 5.0, "mean_absolute_difference_in_changes_between_members_as_percent_of_their_mean_size": 23.1}}}]}